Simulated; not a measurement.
{"material": "amorphous LaPO₄ on 4H-SiC", "family": "amorphous insulators on GaN and silicon carbide", "design": {"channel": "4H-SiC", "host": "La", "guest": "P", "share": 0.5, "nitrogen": 0}, "what": "one periodic stack of amorphous LaPO₄ and 4H-SiC(0001), with two interfaces", "formula": "La16C120H24O76P16Si120", "method": "Quenched from the melt with the learned potential PET-MAD, and partly relaxed in r²SCAN with the channel's inner planes held. The barriers use this stack's line-up, HSE06 edges for the channel, and dielectric-dependent PBE0 edges for the vibrating glass. The channel is two mirrored halves, whose backs are capped with hydrogen and face each other across a gap.", "check_against_measurements": {"summary": "Barriers for holes were compared with 18 photoemission values from three groups, mostly of simple oxides on GaN. A change of insulator within one group's values was 0.63 eV off, against 1.03 eV for predicting no change, but among the metal oxides alone it was hardly better than predicting no change. Barriers for electrons failed the same check (1.6 eV off, no better than no change), and oxynitrides, the interface's own dipole and the other properties are unchecked.", "properties": {"barrier for holes": {"bar": "missed, with an error in a change of 0.63 eV, where 0.5 was allowed and predicting no change gives 1.03", "least_change_taken_as_resolved": "0.65 eV"}}, "failed": {"barrier for electrons": "an error in a change of 1.63 eV, against a bar of 0.50 and 1.60 for predicting no change"}}, "known_limit": "Against 12 measured cases on GaN and SiC, ten of this method's conduction edges were within about 0.8 eV, as often high as low. MgO's was about 3 eV too low, and that of an oxide of Al and Ti 1.5 eV too high. So a change in the barrier for electrons between insulators was no better than predicting none.", "caveats": ["By our own rule, a cell is partly crystallised if its cations' strongest Bragg peak is over half a perfect crystal's. Glassy ones have 0.15 to 0.4 of it, and some lie between.", "The hybrid's gaps of these glasses can miss those of real films by about 2 eV either way. Silica's is 9.9 eV against a measured 8.9 (Afanas'ev and Stesmans, 2000), and MgO's barriers on GaN are 2.3 eV for holes and 0.1 for electrons, against a measured 1.2 and 2.8 (Supardan and colleagues, 2019)."], "quench_ps": 13.8, "partly_crystallised": false, "strongest_bragg_peak_of_the_cations": 0.243, "barriers_ev": {"electrons": 1.682, "holes": 2.678}, "r2scan_gap_at_one_k_point_ev": 2.788, "largest_force_left_ev_angstrom": 0.22, "structure_from_learned_potential": {"lattice_angstrom": [[9.228, 5.328, 0.0], [-9.228, 5.328, 0.0], [0.0, 0.0, 46.385]], "sites_fractional": [["Si", 0.0003, 0.4998, 0.5913], ["Si", 0.164, 0.8302, 0.5931], ["Si", 0.9974, 0.0011, 0.5928], ["Si", 0.1661, 0.3325, 0.5922], ["Si", 0.3287, 0.6654, 0.5933], ["Si", 0.3311, 0.1689, 0.5934], ["Si", 0.5008, 0.5029, 0.5898], ["Si", 0.665, 0.8317, 0.5879], ["Si", 0.4986, 0.0007, 0.5888], ["Si", 0.6674, 0.3316, 0.5891], ["Si", 0.8317, 0.6671, 0.5891], ["Si", 0.8323, 0.1661, 0.5876], ["C", 0.1657, 0.6664, 0.5773], ["C", 0.3313, 0.001, 0.5787], ["C", 0.165, 0.1655, 0.5782], ["C", 0.3333, 0.5004, 0.5782], ["C", 0.4976, 0.8326, 0.5778], ["C", 0.5005, 0.3346, 0.5785], ["C", 0.6653, 0.6661, 0.5756], ["C", 0.8316, 0.9989, 0.5767], ["C", 0.6656, 0.1665, 0.5753], ["C", 0.832, 0.4998, 0.5775], ["C", 0.9988, 0.8344, 0.5783], ["C", 0.9999, 0.3324, 0.5773], ["Si", 0.1667, 0.6668, 0.5371], ["Si", 0.3321, 1.0, 0.5372], ["Si", 0.1663, 0.1661, 0.5373], ["Si", 0.3329, 0.5, 0.537], ["Si", 0.4987, 0.8327, 0.5365], ["Si", 0.4996, 0.3334, 0.5368], ["Si", 0.6662, 0.6662, 0.5354], ["Si", 0.8336, 0.9999, 0.536], ["Si", 0.6664, 0.1667, 0.5353], ["Si", 0.8335, 0.5002, 0.5364], ["Si", 0.0005, 0.8339, 0.5371], ["Si", 0.0008, 0.3336, 0.5365], ["C", 0.1667, 0.5, 0.5231], ["C", 0.3333, 0.8333, 0.5231], ["C", 0.1667, 1.0, 0.5231], ["C", 0.3333, 0.3333, 0.5231], ["C", 0.5, 0.6667, 0.5231], ["C", 0.5, 0.1667, 0.5231], ["C", 0.6667, 0.5, 0.5231], ["C", 0.8333, 0.8333, 0.5231], ["C", 0.6667, 1.0, 0.5231], ["C", 0.8333, 0.3333, 0.5231], ["C", 0.0, 0.6667, 0.5231], ["C", 0.0, 0.1667, 0.5231], ["Si", 0.1667, 0.5, 0.4822], ["Si", 0.3333, 0.8333, 0.4822], ["Si", 0.1667, 1.0, 0.4822], ["Si", 0.3333, 0.3333, 0.4822], ["Si", 0.5, 0.6667, 0.4822], ["Si", 0.5, 0.1667, 0.4822], ["Si", 0.6667, 0.5, 0.4822], ["Si", 0.8333, 0.8333, 0.4822], ["Si", 0.6667, 1.0, 0.4822], ["Si", 0.8333, 0.3333, 0.4822], ["Si", 0.0, 0.6667, 0.4822], ["Si", 0.0, 0.1667, 0.4822], ["C", 0.1667, 0.6667, 0.4686], ["C", 0.3333, 0.0, 0.4686], ["C", 0.1667, 0.1667, 0.4686], ["C", 0.3333, 0.5, 0.4686], ["C", 0.5, 0.8333, 0.4686], ["C", 0.5, 0.3333, 0.4686], ["C", 0.6667, 0.6667, 0.4686], ["C", 0.8333, 0.0, 0.4686], ["C", 0.6667, 0.1667, 0.4686], ["C", 0.8333, 0.5, 0.4686], ["C", 0.0, 0.8333, 0.4686], ["C", 0.0, 0.3333, 0.4686], ["Si", 0.1667, 0.6667, 0.4279], ["Si", 0.3333, 0.0, 0.4279], ["Si", 0.1667, 0.1667, 0.4279], ["Si", 0.3333, 0.5, 0.4279], ["Si", 0.5, 0.8333, 0.4279], ["Si", 0.5, 0.3333, 0.4279], ["Si", 0.6667, 0.6667, 0.4279], ["Si", 0.8333, 0.0, 0.4279], ["Si", 0.6667, 0.1667, 0.4279], ["Si", 0.8333, 0.5, 0.4279], ["Si", 0.0, 0.8333, 0.4279], ["Si", 0.0, 0.3333, 0.4279], ["C", 1.0, 0.5, 0.4145], ["C", 0.1667, 0.8333, 0.4145], ["C", 0.0, 0.0, 0.4145], ["C", 0.1667, 0.3333, 0.4145], ["C", 0.3333, 0.6667, 0.4145], ["C", 0.3333, 0.1667, 0.4145], ["C", 0.5, 0.5, 0.4145], ["C", 0.6667, 0.8333, 0.4145], ["C", 0.5, 1.0, 0.4145], ["C", 0.6667, 0.3333, 0.4145], ["C", 0.8333, 0.6667, 0.4145], ["C", 0.8333, 0.1667, 0.4145], ["Si", 1.0, 0.5, 0.3737], ["Si", 0.1667, 0.8333, 0.3737], ["Si", 0.0, 0.0, 0.3737], ["Si", 0.1667, 0.3333, 0.3737], ["Si", 0.3333, 0.6667, 0.3737], ["Si", 0.3333, 0.1667, 0.3737], ["Si", 0.5, 0.5, 0.3737], ["Si", 0.6667, 0.8333, 0.3737], ["Si", 0.5, 1.0, 0.3737], ["Si", 0.6667, 0.3333, 0.3737], ["Si", 0.8333, 0.6667, 0.3737], ["Si", 0.8333, 0.1667, 0.3737], ["C", 0.1667, 0.6667, 0.3601], ["C", 0.3333, 0.0, 0.3601], ["C", 0.1667, 0.1667, 0.3601], ["C", 0.3333, 0.5, 0.3601], ["C", 0.5, 0.8333, 0.3601], ["C", 0.5, 0.3333, 0.3601], ["C", 0.6667, 0.6667, 0.3601], ["C", 0.8333, 0.0, 0.3601], ["C", 0.6667, 0.1667, 0.3601], ["C", 0.8333, 0.5, 0.3601], ["C", 0.0, 0.8333, 0.3601], ["C", 0.0, 0.3333, 0.3601], ["H", 0.1667, 0.6667, 0.337], ["H", 0.3333, 0.0, 0.337], ["H", 0.1667, 0.1667, 0.337], ["H", 0.3333, 0.5, 0.337], ["H", 0.5, 0.8333, 0.337], ["H", 0.5, 0.3333, 0.337], ["H", 0.6667, 0.6667, 0.337], ["H", 0.8333, 0.0, 0.337], ["H", 0.6667, 0.1667, 0.337], ["H", 0.8333, 0.5, 0.337], ["H", 0.0, 0.8333, 0.337], ["H", 0.0, 0.3333, 0.337], ["Si", 0.0016, 0.5048, 0.0014], ["Si", 0.1663, 0.8352, 0.0028], ["Si", 0.0007, 0.0021, 0.9991], ["Si", 0.1695, 0.3347, 0.9999], ["Si", 0.3348, 0.671, 0.9994], ["Si", 0.3367, 0.1708, 0.0001], ["Si", 0.5021, 0.5094, 0.9987], ["Si", 0.6695, 0.8369, 0.9977], ["Si", 0.4978, 0.9995, 0.0007], ["Si", 0.66, 0.3341, 1.0], ["Si", 0.836, 0.6705, 0.0028], ["Si", 0.8307, 0.1662, 0.9981], ["C", 0.1675, 0.669, 0.0145], ["C", 0.332, 0.0025, 0.0138], ["C", 0.1689, 0.1679, 0.0131], ["C", 0.3339, 0.5033, 0.0132], ["C", 0.5023, 0.8346, 0.0133], ["C", 0.4989, 0.3386, 0.0134], ["C", 0.6698, 0.6713, 0.0131], ["C", 0.834, 0.0028, 0.0128], ["C", 0.6662, 0.1701, 0.0128], ["C", 0.831, 0.4992, 0.0133], ["C", 0.0006, 0.8361, 0.0147], ["C", 0.9997, 0.3352, 0.012], ["Si", 0.1673, 0.6668, 0.0549], ["Si", 0.333, 0.0006, 0.0546], ["Si", 0.1673, 0.1669, 0.0541], ["Si", 0.3337, 0.5006, 0.0539], ["Si", 0.5009, 0.8334, 0.0539], ["Si", 0.4994, 0.3343, 0.0543], ["Si", 0.6669, 0.6679, 0.0542], ["Si", 0.8329, 0.0003, 0.0536], ["Si", 0.667, 0.1672, 0.0539], ["Si", 0.8324, 0.4991, 0.0546], ["Si", 0.9999, 0.8343, 0.055], ["Si", 0.9998, 0.3333, 0.0538], ["C", 0.1667, 0.5, 0.0677], ["C", 0.3333, 0.8333, 0.0677], ["C", 0.1667, 1.0, 0.0677], ["C", 0.3333, 0.3333, 0.0677], ["C", 0.5, 0.6667, 0.0677], ["C", 0.5, 0.1667, 0.0677], ["C", 0.6667, 0.5, 0.0677], ["C", 0.8333, 0.8333, 0.0677], ["C", 0.6667, 1.0, 0.0677], ["C", 0.8333, 0.3333, 0.0677], ["C", 0.0, 0.6667, 0.0677], ["C", 0.0, 0.1667, 0.0677], ["Si", 0.1667, 0.5, 0.1086], ["Si", 0.3333, 0.8333, 0.1086], ["Si", 0.1667, 1.0, 0.1086], ["Si", 0.3333, 0.3333, 0.1086], ["Si", 0.5, 0.6667, 0.1086], ["Si", 0.5, 0.1667, 0.1086], ["Si", 0.6667, 0.5, 0.1086], ["Si", 0.8333, 0.8333, 0.1086], ["Si", 0.6667, 1.0, 0.1086], ["Si", 0.8333, 0.3333, 0.1086], ["Si", 0.0, 0.6667, 0.1086], ["Si", 0.0, 0.1667, 0.1086], ["C", 0.1667, 0.6667, 0.1222], ["C", 0.3333, 0.0, 0.1222], ["C", 0.1667, 0.1667, 0.1222], ["C", 0.3333, 0.5, 0.1222], ["C", 0.5, 0.8333, 0.1222], ["C", 0.5, 0.3333, 0.1222], ["C", 0.6667, 0.6667, 0.1222], ["C", 0.8333, 0.0, 0.1222], ["C", 0.6667, 0.1667, 0.1222], ["C", 0.8333, 0.5, 0.1222], ["C", 0.0, 0.8333, 0.1222], ["C", 0.0, 0.3333, 0.1222], ["Si", 0.1667, 0.6667, 0.1629], ["Si", 0.3333, 0.0, 0.1629], ["Si", 0.1667, 0.1667, 0.1629], ["Si", 0.3333, 0.5, 0.1629], ["Si", 0.5, 0.8333, 0.1629], ["Si", 0.5, 0.3333, 0.1629], ["Si", 0.6667, 0.6667, 0.1629], ["Si", 0.8333, 0.0, 0.1629], ["Si", 0.6667, 0.1667, 0.1629], ["Si", 0.8333, 0.5, 0.1629], ["Si", 0.0, 0.8333, 0.1629], ["Si", 0.0, 0.3333, 0.1629], ["C", 1.0, 0.5, 0.1763], ["C", 0.1667, 0.8333, 0.1763], ["C", 0.0, 0.0, 0.1763], ["C", 0.1667, 0.3333, 0.1763], ["C", 0.3333, 0.6667, 0.1763], ["C", 0.3333, 0.1667, 0.1763], ["C", 0.5, 0.5, 0.1763], ["C", 0.6667, 0.8333, 0.1763], ["C", 0.5, 1.0, 0.1763], ["C", 0.6667, 0.3333, 0.1763], ["C", 0.8333, 0.6667, 0.1763], ["C", 0.8333, 0.1667, 0.1763], ["Si", 1.0, 0.5, 0.2171], ["Si", 0.1667, 0.8333, 0.2171], ["Si", 0.0, 0.0, 0.2171], ["Si", 0.1667, 0.3333, 0.2171], ["Si", 0.3333, 0.6667, 0.2171], ["Si", 0.3333, 0.1667, 0.2171], ["Si", 0.5, 0.5, 0.2171], ["Si", 0.6667, 0.8333, 0.2171], ["Si", 0.5, 1.0, 0.2171], ["Si", 0.6667, 0.3333, 0.2171], ["Si", 0.8333, 0.6667, 0.2171], ["Si", 0.8333, 0.1667, 0.2171], ["C", 0.1667, 0.6667, 0.2307], ["C", 0.3333, 0.0, 0.2307], ["C", 0.1667, 0.1667, 0.2307], ["C", 0.3333, 0.5, 0.2307], ["C", 0.5, 0.8333, 0.2307], ["C", 0.5, 0.3333, 0.2307], ["C", 0.6667, 0.6667, 0.2307], ["C", 0.8333, 0.0, 0.2307], ["C", 0.6667, 0.1667, 0.2307], ["C", 0.8333, 0.5, 0.2307], ["C", 0.0, 0.8333, 0.2307], ["C", 0.0, 0.3333, 0.2307], ["H", 0.1667, 0.6667, 0.2538], ["H", 0.3333, 0.0, 0.2538], ["H", 0.1667, 0.1667, 0.2538], ["H", 0.3333, 0.5, 0.2538], ["H", 0.5, 0.8333, 0.2538], ["H", 0.5, 0.3333, 0.2538], ["H", 0.6667, 0.6667, 0.2538], ["H", 0.8333, 0.0, 0.2538], ["H", 0.6667, 0.1667, 0.2538], ["H", 0.8333, 0.5, 0.2538], ["H", 0.0, 0.8333, 0.2538], ["H", 0.0, 0.3333, 0.2538], ["O", 0.0579, 0.3907, 0.9145], ["O", 0.5085, 0.6756, 0.8991], ["P", 0.6685, 0.162, 0.6363], ["O", 0.3625, 0.1816, 0.9635], ["P", 0.5585, 0.8959, 0.7702], ["O", 0.8865, 0.7205, 0.8353], ["O", 0.6357, 0.3398, 0.9634], ["O", 0.8519, 0.5485, 0.7344], ["O", 0.0801, 0.8253, 0.6993], ["O", 0.7402, 0.4942, 0.8955], ["O", 0.7826, 0.9734, 0.847], ["P", 0.9673, 0.2906, 0.7108], ["O", 0.7815, 0.1206, 0.8922], ["O", 0.4713, 0.3619, 0.9231], ["P", 0.2443, 0.9604, 0.856], ["O", 0.292, 0.7728, 0.7169], ["O", 0.9909, 0.493, 0.6254], ["O", 0.6772, 0.8791, 0.7835], ["O", 0.5296, 0.5328, 0.6275], ["La", 0.0834, 0.7063, 0.7484], ["O", 0.513, 0.4955, 0.8485], ["O", 0.6803, 0.1492, 0.668], ["La", 0.5513, 0.1219, 0.7109], ["O", 0.0589, 0.3594, 0.6842], ["O", 0.6073, 0.0421, 0.7555], ["O", 0.3404, 0.1927, 0.6279], ["La", 0.6759, 0.7438, 0.8244], ["O", 0.0055, 0.1302, 0.8736], ["O", 0.6916, 0.7076, 0.6695], ["La", 0.696, 0.6482, 0.9242], ["O", 0.8846, 0.1256, 0.7095], ["La", 0.2393, 0.69, 0.8224], ["P", 0.0028, 0.8364, 0.8167], ["La", 0.2868, 0.4749, 0.7561], ["O", 0.4438, 0.8798, 0.792], ["O", 0.2622, 0.61, 0.8808], ["P", 0.4259, 0.7549, 0.7139], ["O", 0.9818, 0.489, 0.8337], ["P", 0.0091, 0.6806, 0.9538], ["O", 0.2062, 0.2082, 0.7735], ["P", 0.4972, 0.2606, 0.943], ["O", 0.0897, 0.7867, 0.7984], ["P", 0.8055, 0.4581, 0.7067], ["O", 0.5443, 0.8803, 0.6975], ["O", 0.3215, 0.065, 0.6916], ["La", 0.1388, 0.6454, 0.6585], ["O", 0.3672, 0.9921, 0.8346], ["O", 0.5289, 0.0269, 0.625], ["O", 0.4845, 0.7653, 0.7474], ["P", 0.4169, 0.4201, 0.822], ["La", 0.6038, 0.9746, 0.9311], ["La", 0.8447, 0.9912, 0.6666], ["O", 0.0899, 0.0612, 0.684], ["O", 0.3251, 0.6718, 0.9647], ["La", 0.2806, 0.2998, 0.6629], ["O", 0.1587, 0.0205, 0.7347], ["O", 0.0525, 0.3546, 0.7386], ["O", 0.0067, 0.0009, 0.9646], ["P", 0.2748, 0.1771, 0.7478], ["O", 0.485, 0.9995, 0.9667], ["O", 0.8029, 0.1541, 0.6241], ["P", 0.671, 0.6729, 0.6383], ["O", 0.1661, 0.7999, 0.8629], ["O", 0.4839, 0.5252, 0.7959], ["O", 0.671, 0.3007, 0.6255], ["O", 0.7243, 0.2922, 0.8446], ["O", 0.8654, 0.6737, 0.9659], ["La", 0.2977, 0.5104, 0.9313], ["O", 0.1201, 0.9715, 0.8359], ["O", 0.4509, 0.8726, 0.8904], ["O", 0.8316, 0.3208, 0.7138], ["O", 0.8247, 0.1596, 0.9629], ["La", 0.544, 0.2995, 0.8758], ["O", 0.7713, 0.3837, 0.7949], ["O", 0.6729, 0.8347, 0.9625], ["O", 0.528, 0.1696, 0.922], ["La", 0.5344, 0.1554, 0.7987], ["O", 0.6681, 0.8085, 0.6242], ["La", 0.0384, 0.1565, 0.8208], ["O", 0.1581, 0.8223, 0.6275], ["O", 0.8007, 0.6634, 0.6251], ["O", 0.4219, 0.2783, 0.8191], ["O", 0.5119, 0.5302, 0.9641], ["O", 0.1422, 0.814, 0.9665], ["P", 0.8449, 0.3579, 0.8207], ["O", 0.4684, 0.7387, 0.8472], ["O", 0.2596, 0.3899, 0.8245], ["O", 0.0033, 0.688, 0.9219], ["P", 0.1616, 0.9875, 0.6998], ["O", 0.8982, 0.5366, 0.6815], ["O", 0.1717, 0.3366, 0.6269], ["P", 0.8396, 0.03, 0.8775], ["O", 0.6417, 0.3732, 0.7026], ["O", 0.0027, 0.5395, 0.9651], ["La", 0.9986, 0.1565, 0.9318], ["O", 0.8857, 0.2428, 0.8121], ["O", 0.3815, 0.5993, 0.7072], ["La", 0.9713, 0.5019, 0.8876], ["O", 0.1702, 0.3265, 0.9649], ["O", 0.9752, 0.0049, 0.6272], ["O", 0.3268, 0.6676, 0.6276], ["O", 0.4062, 0.1595, 0.7555], ["O", 0.3108, 0.2915, 0.7247], ["O", 0.1914, 0.6064, 0.7757], ["P", 0.4236, 0.7278, 0.8792], ["O", 0.8092, 0.9072, 0.8994], ["O", 0.9374, 0.9109, 0.7991], ["O", 0.2878, 0.0771, 0.8781]]}, "structure_after_r2scan": {"lattice_angstrom": [[9.228, 5.328, 0.0], [-9.228, 5.328, 0.0], [0.0, 0.0, 46.385]], "sites_fractional": [["Si", 0.9994, 0.4986, 0.5913], ["Si", 0.1642, 0.8293, 0.5933], ["Si", 0.9998, 0.0038, 0.5937], ["Si", 0.1679, 0.3341, 0.592], ["Si", 0.3303, 0.6654, 0.5926], ["Si", 0.3322, 0.1656, 0.5919], ["Si", 0.5001, 0.501, 0.5895], ["Si", 0.6655, 0.8303, 0.5882], ["Si", 0.4989, 0.9994, 0.5887], ["Si", 0.6669, 0.3302, 0.5893], ["Si", 0.832, 0.6663, 0.5892], ["Si", 0.8325, 0.1655, 0.5881], ["C", 0.1654, 0.6654, 0.5773], ["C", 0.3314, 0.9981, 0.5781], ["C", 0.166, 0.166, 0.578], ["C", 0.3341, 0.5006, 0.5778], ["C", 0.4993, 0.8323, 0.5776], ["C", 0.5009, 0.3335, 0.5781], ["C", 0.6657, 0.6652, 0.5755], ["C", 0.8324, 0.9984, 0.5774], ["C", 0.6661, 0.1658, 0.5753], ["C", 0.8316, 0.499, 0.5775], ["C", 0.9991, 0.835, 0.579], ["C", 0.9998, 0.3317, 0.5774], ["Si", 0.1665, 0.6665, 0.5371], ["Si", 0.3321, 0.999, 0.537], ["Si", 0.1662, 0.166, 0.5373], ["Si", 0.3331, 0.5, 0.5369], ["Si", 0.4991, 0.8327, 0.5365], ["Si", 0.4999, 0.3333, 0.5367], ["Si", 0.6663, 0.6662, 0.5355], ["Si", 0.8339, 0.9998, 0.5364], ["Si", 0.6665, 0.1667, 0.5354], ["Si", 0.8333, 0.5, 0.5365], ["Si", 0.0005, 0.8342, 0.5374], ["Si", 0.0006, 0.3333, 0.5367], ["C", 0.1667, 0.5, 0.5231], ["C", 0.3333, 0.8333, 0.5231], ["C", 0.1667, 1.0, 0.5231], ["C", 0.3333, 0.3333, 0.5231], ["C", 0.5, 0.6667, 0.5231], ["C", 0.5, 0.1667, 0.5231], ["C", 0.6667, 0.5, 0.5231], ["C", 0.8333, 0.8333, 0.5231], ["C", 0.6667, 1.0, 0.5231], ["C", 0.8333, 0.3333, 0.5231], ["C", 0.0, 0.6667, 0.5231], ["C", 0.0, 0.1667, 0.5231], ["Si", 0.1667, 0.5, 0.4822], ["Si", 0.3333, 0.8333, 0.4822], ["Si", 0.1667, 1.0, 0.4822], ["Si", 0.3333, 0.3333, 0.4822], ["Si", 0.5, 0.6667, 0.4822], ["Si", 0.5, 0.1667, 0.4822], ["Si", 0.6667, 0.5, 0.4822], ["Si", 0.8333, 0.8333, 0.4822], ["Si", 0.6667, 1.0, 0.4822], ["Si", 0.8333, 0.3333, 0.4822], ["Si", 0.0, 0.6667, 0.4822], ["Si", 0.0, 0.1667, 0.4822], ["C", 0.1667, 0.6667, 0.4686], ["C", 0.3333, 0.0, 0.4686], ["C", 0.1667, 0.1667, 0.4686], ["C", 0.3333, 0.5, 0.4686], ["C", 0.5, 0.8333, 0.4686], ["C", 0.5, 0.3333, 0.4686], ["C", 0.6667, 0.6667, 0.4686], ["C", 0.8333, 0.0, 0.4686], ["C", 0.6667, 0.1667, 0.4686], ["C", 0.8333, 0.5, 0.4686], ["C", 0.0, 0.8333, 0.4686], ["C", 0.0, 0.3333, 0.4686], ["Si", 0.1667, 0.6667, 0.4279], ["Si", 0.3333, 0.0, 0.4279], ["Si", 0.1667, 0.1667, 0.4279], ["Si", 0.3333, 0.5, 0.4279], ["Si", 0.5, 0.8333, 0.4279], ["Si", 0.5, 0.3333, 0.4279], ["Si", 0.6667, 0.6667, 0.4279], ["Si", 0.8333, 0.0, 0.4279], ["Si", 0.6667, 0.1667, 0.4279], ["Si", 0.8333, 0.5, 0.4279], ["Si", 0.0, 0.8333, 0.4279], ["Si", 0.0, 0.3333, 0.4279], ["C", 1.0, 0.5, 0.4145], ["C", 0.1667, 0.8333, 0.4145], ["C", 0.0, 0.0, 0.4145], ["C", 0.1667, 0.3333, 0.4145], ["C", 0.3333, 0.6667, 0.4145], ["C", 0.3333, 0.1667, 0.4145], ["C", 0.5, 0.5, 0.4145], ["C", 0.6667, 0.8333, 0.4145], ["C", 0.5, 1.0, 0.4145], ["C", 0.6667, 0.3333, 0.4145], ["C", 0.8333, 0.6667, 0.4145], ["C", 0.8333, 0.1667, 0.4145], ["Si", 1.0, 0.5, 0.3737], ["Si", 0.1667, 0.8333, 0.3737], ["Si", 0.0, 0.0, 0.3737], ["Si", 0.1667, 0.3333, 0.3737], ["Si", 0.3333, 0.6667, 0.3737], ["Si", 0.3333, 0.1667, 0.3737], ["Si", 0.5, 0.5, 0.3737], ["Si", 0.6667, 0.8333, 0.3737], ["Si", 0.5, 1.0, 0.3737], ["Si", 0.6667, 0.3333, 0.3737], ["Si", 0.8333, 0.6667, 0.3737], ["Si", 0.8333, 0.1667, 0.3737], ["C", 0.1667, 0.6667, 0.3601], ["C", 0.3333, 0.0, 0.3601], ["C", 0.1667, 0.1667, 0.3601], ["C", 0.3333, 0.5, 0.3601], ["C", 0.5, 0.8333, 0.3601], ["C", 0.5, 0.3333, 0.3601], ["C", 0.6667, 0.6667, 0.3601], ["C", 0.8333, 0.0, 0.3601], ["C", 0.6667, 0.1667, 0.3601], ["C", 0.8333, 0.5, 0.3601], ["C", 0.0, 0.8333, 0.3601], ["C", 0.0, 0.3333, 0.3601], ["H", 0.1667, 0.6667, 0.337], ["H", 0.3333, 0.0, 0.337], ["H", 0.1667, 0.1667, 0.337], ["H", 0.3333, 0.5, 0.337], ["H", 0.5, 0.8333, 0.337], ["H", 0.5, 0.3333, 0.337], ["H", 0.6667, 0.6667, 0.337], ["H", 0.8333, 0.0, 0.337], ["H", 0.6667, 0.1667, 0.337], ["H", 0.8333, 0.5, 0.337], ["H", 0.0, 0.8333, 0.337], ["H", 0.0, 0.3333, 0.337], ["Si", 0.0022, 0.5032, 0.0017], ["Si", 0.167, 0.8346, 0.0028], ["Si", 0.0014, 0.0021, 0.9991], ["Si", 0.1693, 0.3337, 0.9998], ["Si", 0.3361, 0.6705, 0.9989], ["Si", 0.3373, 0.1695, 0.0002], ["Si", 0.5016, 0.5065, 0.9986], ["Si", 0.6702, 0.8356, 0.9978], ["Si", 0.4978, 0.9989, 0.0013], ["Si", 0.661, 0.333, 0.0002], ["Si", 0.8371, 0.6697, 0.003], ["Si", 0.8291, 0.1643, 0.9981], ["C", 0.1688, 0.6683, 0.0144], ["C", 0.3318, 0.0016, 0.0141], ["C", 0.1698, 0.1677, 0.0131], ["C", 0.3341, 0.5026, 0.0131], ["C", 0.5027, 0.8338, 0.0134], ["C", 0.4995, 0.3372, 0.0135], ["C", 0.6699, 0.6694, 0.013], ["C", 0.8343, 0.0018, 0.0129], ["C", 0.666, 0.1692, 0.0131], ["C", 0.8315, 0.4981, 0.0135], ["C", 0.0014, 0.836, 0.0147], ["C", 0.9994, 0.3337, 0.012], ["Si", 0.1677, 0.6667, 0.0547], ["Si", 0.3326, 0.0003, 0.0547], ["Si", 0.1675, 0.1668, 0.0539], ["Si", 0.3337, 0.5005, 0.0538], ["Si", 0.5009, 0.833, 0.0539], ["Si", 0.4994, 0.334, 0.0542], ["Si", 0.667, 0.6675, 0.054], ["Si", 0.833, 0.0001, 0.0535], ["Si", 0.6669, 0.1671, 0.054], ["Si", 0.8322, 0.4987, 0.0546], ["Si", 0.0, 0.8345, 0.0549], ["Si", 0.9997, 0.333, 0.0537], ["C", 0.1667, 0.5, 0.0677], ["C", 0.3333, 0.8333, 0.0677], ["C", 0.1667, 1.0, 0.0677], ["C", 0.3333, 0.3333, 0.0677], ["C", 0.5, 0.6667, 0.0677], ["C", 0.5, 0.1667, 0.0677], ["C", 0.6667, 0.5, 0.0677], ["C", 0.8333, 0.8333, 0.0677], ["C", 0.6667, 1.0, 0.0677], ["C", 0.8333, 0.3333, 0.0677], ["C", 0.0, 0.6667, 0.0677], ["C", 0.0, 0.1667, 0.0677], ["Si", 0.1667, 0.5, 0.1086], ["Si", 0.3333, 0.8333, 0.1086], ["Si", 0.1667, 1.0, 0.1086], ["Si", 0.3333, 0.3333, 0.1086], ["Si", 0.5, 0.6667, 0.1086], ["Si", 0.5, 0.1667, 0.1086], ["Si", 0.6667, 0.5, 0.1086], ["Si", 0.8333, 0.8333, 0.1086], ["Si", 0.6667, 1.0, 0.1086], ["Si", 0.8333, 0.3333, 0.1086], ["Si", 0.0, 0.6667, 0.1086], ["Si", 0.0, 0.1667, 0.1086], ["C", 0.1667, 0.6667, 0.1222], ["C", 0.3333, 0.0, 0.1222], ["C", 0.1667, 0.1667, 0.1222], ["C", 0.3333, 0.5, 0.1222], ["C", 0.5, 0.8333, 0.1222], ["C", 0.5, 0.3333, 0.1222], ["C", 0.6667, 0.6667, 0.1222], ["C", 0.8333, 0.0, 0.1222], ["C", 0.6667, 0.1667, 0.1222], ["C", 0.8333, 0.5, 0.1222], ["C", 0.0, 0.8333, 0.1222], ["C", 0.0, 0.3333, 0.1222], ["Si", 0.1667, 0.6667, 0.1629], ["Si", 0.3333, 0.0, 0.1629], ["Si", 0.1667, 0.1667, 0.1629], ["Si", 0.3333, 0.5, 0.1629], ["Si", 0.5, 0.8333, 0.1629], ["Si", 0.5, 0.3333, 0.1629], ["Si", 0.6667, 0.6667, 0.1629], ["Si", 0.8333, 0.0, 0.1629], ["Si", 0.6667, 0.1667, 0.1629], ["Si", 0.8333, 0.5, 0.1629], ["Si", 0.0, 0.8333, 0.1629], ["Si", 0.0, 0.3333, 0.1629], ["C", 1.0, 0.5, 0.1763], ["C", 0.1667, 0.8333, 0.1763], ["C", 0.0, 0.0, 0.1763], ["C", 0.1667, 0.3333, 0.1763], ["C", 0.3333, 0.6667, 0.1763], ["C", 0.3333, 0.1667, 0.1763], ["C", 0.5, 0.5, 0.1763], ["C", 0.6667, 0.8333, 0.1763], ["C", 0.5, 1.0, 0.1763], ["C", 0.6667, 0.3333, 0.1763], ["C", 0.8333, 0.6667, 0.1763], ["C", 0.8333, 0.1667, 0.1763], ["Si", 1.0, 0.5, 0.2171], ["Si", 0.1667, 0.8333, 0.2171], ["Si", 0.0, 0.0, 0.2171], ["Si", 0.1667, 0.3333, 0.2171], ["Si", 0.3333, 0.6667, 0.2171], ["Si", 0.3333, 0.1667, 0.2171], ["Si", 0.5, 0.5, 0.2171], ["Si", 0.6667, 0.8333, 0.2171], ["Si", 0.5, 1.0, 0.2171], ["Si", 0.6667, 0.3333, 0.2171], ["Si", 0.8333, 0.6667, 0.2171], ["Si", 0.8333, 0.1667, 0.2171], ["C", 0.1667, 0.6667, 0.2307], ["C", 0.3333, 0.0, 0.2307], ["C", 0.1667, 0.1667, 0.2307], ["C", 0.3333, 0.5, 0.2307], ["C", 0.5, 0.8333, 0.2307], ["C", 0.5, 0.3333, 0.2307], ["C", 0.6667, 0.6667, 0.2307], ["C", 0.8333, 0.0, 0.2307], ["C", 0.6667, 0.1667, 0.2307], ["C", 0.8333, 0.5, 0.2307], ["C", 0.0, 0.8333, 0.2307], ["C", 0.0, 0.3333, 0.2307], ["H", 0.1667, 0.6667, 0.2538], ["H", 0.3333, 0.0, 0.2538], ["H", 0.1667, 0.1667, 0.2538], ["H", 0.3333, 0.5, 0.2538], ["H", 0.5, 0.8333, 0.2538], ["H", 0.5, 0.3333, 0.2538], ["H", 0.6667, 0.6667, 0.2538], ["H", 0.8333, 0.0, 0.2538], ["H", 0.6667, 0.1667, 0.2538], ["H", 0.8333, 0.5, 0.2538], ["H", 0.0, 0.8333, 0.2538], ["H", 0.0, 0.3333, 0.2538], ["O", 0.0648, 0.3884, 0.9136], ["O", 0.525, 0.6678, 0.8992], ["P", 0.6666, 0.159, 0.6366], ["O", 0.365, 0.178, 0.9635], ["P", 0.5737, 0.8674, 0.7694], ["O", 0.8937, 0.6749, 0.8336], ["O", 0.638, 0.3379, 0.9634], ["O", 0.8671, 0.4901, 0.7441], ["O", 0.0914, 0.7795, 0.6999], ["O", 0.7446, 0.4802, 0.8947], ["O", 0.8077, 0.9222, 0.8477], ["P", 0.9456, 0.2116, 0.7154], ["O", 0.7803, 0.0289, 0.8964], ["O", 0.4756, 0.3524, 0.9222], ["P", 0.2507, 0.916, 0.8556], ["O", 0.3474, 0.8295, 0.726], ["O", 0.9874, 0.491, 0.6255], ["O", 0.6914, 0.8512, 0.7833], ["O", 0.5295, 0.5285, 0.6265], ["La", 0.1, 0.6754, 0.7482], ["O", 0.5141, 0.4623, 0.8466], ["O", 0.6737, 0.1425, 0.6683], ["La", 0.5363, 0.0937, 0.7115], ["O", 0.0068, 0.2422, 0.6846], ["O", 0.6156, 0.0157, 0.7563], ["O", 0.3399, 0.1749, 0.6264], ["La", 0.6851, 0.7026, 0.8223], ["O", 0.0193, 0.0943, 0.8752], ["O", 0.6836, 0.6919, 0.6695], ["La", 0.7049, 0.6291, 0.9245], ["O", 0.8533, 0.0478, 0.7182], ["La", 0.2496, 0.644, 0.8217], ["P", 0.0118, 0.7951, 0.816], ["La", 0.2987, 0.4438, 0.7528], ["O", 0.4491, 0.8341, 0.79], ["O", 0.2815, 0.5839, 0.8773], ["P", 0.4329, 0.758, 0.7153], ["O", 0.994, 0.4557, 0.8321], ["P", 0.0123, 0.6778, 0.9541], ["O", 0.1995, 0.1676, 0.7731], ["P", 0.4998, 0.2535, 0.9431], ["O", 0.1023, 0.7483, 0.798], ["P", 0.8251, 0.4118, 0.715], ["O", 0.5471, 0.8611, 0.6945], ["O", 0.3014, 0.034, 0.6892], ["La", 0.1449, 0.6397, 0.6572], ["O", 0.3635, 0.9338, 0.8327], ["O", 0.5283, 0.024, 0.6248], ["O", 0.5142, 0.7448, 0.744], ["P", 0.4129, 0.3814, 0.8209], ["La", 0.5806, 0.946, 0.9324], ["La", 0.8184, 0.969, 0.6695], ["O", 0.0461, 0.9824, 0.6855], ["O", 0.3329, 0.6732, 0.9638], ["La", 0.2142, 0.2141, 0.6593], ["O", 0.1478, 0.9759, 0.7345], ["O", 0.0582, 0.2974, 0.738], ["O", 0.0076, 0.0024, 0.9647], ["P", 0.2633, 0.1339, 0.7472], ["O", 0.4818, 0.9986, 0.9674], ["O", 0.8011, 0.1519, 0.6246], ["P", 0.6678, 0.6645, 0.6381], ["O", 0.1673, 0.7565, 0.8636], ["O", 0.4789, 0.4811, 0.794], ["O", 0.6696, 0.298, 0.6258], ["O", 0.7793, 0.2811, 0.8598], ["O", 0.8695, 0.6719, 0.9664], ["La", 0.3049, 0.5033, 0.9314], ["O", 0.1252, 0.9282, 0.8361], ["O", 0.4513, 0.8493, 0.8882], ["O", 0.8224, 0.2576, 0.7196], ["O", 0.8178, 0.1551, 0.9631], ["La", 0.5579, 0.2836, 0.8759], ["O", 0.7338, 0.3142, 0.8089], ["O", 0.6714, 0.8312, 0.9627], ["O", 0.5313, 0.1605, 0.9227], ["La", 0.5153, 0.1025, 0.7975], ["O", 0.6703, 0.8047, 0.6247], ["La", 0.0417, 0.115, 0.8219], ["O", 0.1584, 0.8194, 0.6277], ["O", 0.8009, 0.66, 0.6253], ["O", 0.4106, 0.2354, 0.8193], ["O", 0.5086, 0.5213, 0.964], ["O", 0.1446, 0.8124, 0.9665], ["P", 0.8473, 0.3119, 0.8291], ["O", 0.4928, 0.7224, 0.8459], ["O", 0.2582, 0.3584, 0.8241], ["O", 0.0033, 0.6813, 0.9223], ["P", 0.1468, 0.9397, 0.6999], ["O", 0.9401, 0.4942, 0.6929], ["O", 0.1748, 0.3407, 0.6266], ["P", 0.8615, 0.9677, 0.879], ["O", 0.6656, 0.3522, 0.7084], ["O", 0.0051, 0.5367, 0.9654], ["La", 0.9897, 0.1547, 0.9321], ["O", 0.8777, 0.1931, 0.8187], ["O", 0.333, 0.601, 0.707], ["La", 0.9825, 0.5058, 0.886], ["O", 0.1692, 0.3262, 0.9648], ["O", 0.9898, 0.0196, 0.6286], ["O", 0.331, 0.67, 0.627], ["O", 0.3957, 0.117, 0.7547], ["O", 0.3019, 0.2469, 0.7237], ["O", 0.206, 0.5679, 0.7735], ["P", 0.4397, 0.7098, 0.8774], ["O", 0.8522, 0.8417, 0.8963], ["O", 0.9483, 0.8704, 0.7983], ["O", 0.3073, 0.0386, 0.8763]]}, "definitions": "The barrier for holes is the channel's valence edge less the insulator's, and that for electrons is the insulator's conduction edge less the channel's. By our own rule, the glass's valence edge passes over one filled level for every 20 anions, which in oxides usually puts it 0.2 to 0.7 eV under the highest, and with nitrogen can put it further. Its conduction edge passes over up to as many empty levels that are spread over fewer than ten atoms.", "run_times": ["r²SCAN and HSE06 on the channel's crystal (8 atoms): 8 s on 16 vCPUs (Intel Xeon).", "melt, quench and vibrations of the glass with PET-MAD, 6 runs (102 atoms): 2,076 to 2,611 s each on 4 vCPUs (AMD EPYC).", "r²SCAN relaxation of the glass in the DFT code, 6 runs (102 atoms): 250 to 768 s each on 16 vCPUs (AMD EPYC, Intel Xeon).", "levels of the glass in the DFT code, once with HSE06 and twice with dielectric-dependent PBE0, 6 runs (102 atoms): 249 to 305 s each on 16 vCPUs (AMD EPYC).", "melt and quench of the insulator on the channel with PET-MAD, 10 runs (276 atoms): 1,355 to 2,078 s each on 16 vCPUs (AMD EPYC).", "r²SCAN relaxation of the stack in the DFT code, 10 runs (372 atoms): 256 to 1,063 s each on 16 vCPUs (AMD EPYC, Intel Xeon)."]}